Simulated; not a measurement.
{"formula": "ZrFeAl4", "space_group": "Pmma", "property": "plasma frequency and Fermi velocity", "method": {"name": "r²SCAN", "program": "The DFT code and BoltzTraP2 26.3.1", "known_error": "In our tests on 28 metals, its plasma frequencies missed the measured ones by 13% in the median and were mostly too high, most of all in the magnets Fe and FeSn, at 1.7 and 2.6 times the measured."}, "notes": ["BoltzTraP2 interpolated the bands from 672 irreducible k-points. The sums over the Fermi surface are at 300 K, without spin–orbit coupling. The plasma frequency is Drude's, unscreened. All electrons are taken to have one mean free path λ, which isn't calculated. Correlations that make electrons heavier are left out.", "These are the figures of the magnetic order that is given, and can change much with that order.", "The remaining notes are on the crystal's structure and ground state.", "r²SCAN puts the magnetic metals Cr, Fe and Co too low in energy beside many of their compounds, so one that has been made can seem unstable, most of all where that element is among its competing phases.", "r²SCAN can give a metal moments that are too large, or that the real one lacks, and can choose the wrong order."], "values": {"plasma_frequency_eV": 2.39, "rms_fermi_velocity_1e5_m_per_s": 3.12, "resistivity_times_mean_free_path_1e-16_ohm_m2": 29.3, "lowest_plasma_frequency_eV": 1.69, "highest_plasma_frequency_eV": 2.76, "resistivity_times_mean_free_path_along_best_axis_1e-16_ohm_m2": 23.4, "resistivity_times_mean_free_path_along_worst_axis_1e-16_ohm_m2": 53.6}, "structure": {"cell": {"a": 7.437, "b": 3.938, "c": 6.49}, "sites": [["Zr", "2e", 0.25, 0, 0.3841], ["Fe", "2e", 0.25, 0, 0.7913], ["Al", "2a", 0, 0, 0], ["Al", "2f", 0.25, 0.5, 0.0436], ["Al", "4j", 0.0656, 0.5, 0.6864]], "relaxed_in": "r²SCAN", "starting_structure": "a calculated one from the Alexandria database"}, "ground_state": {"method": "r²SCAN", "program": "dft", "energy_above_hull_meV_per_atom": 131, "magnetic_order": "antiferromagnetic"}, "notes_on_the_results": {"notes": ["The plasma frequency is 2.76 eV along c, 2.57 along a and 1.69 along b, with a root mean square of 2.39. On their own k-mesh, these sums have 0.36 states per eV and atom at the Fermi level.", "The resistivity times λ is 23.4 × 10⁻¹⁶ Ω m² along c, 24.4 along a and 53.6 along b, with a harmonic mean of 29.3."]}, "run_times": {"this_property": ["r²SCAN single point with band energies, 8 runs (24 atoms, 240 k-points, spin-polarised): from 29 s (bands at 45 k-points) to 2.0 min (bands at 108 k-points) on 16 vCPUs, summing to 9.5 min.", "BoltzTraP2, band interpolation and Boltzmann transport, 4 runs (24 atoms, 18 bands): from 4 s (45 irreducible k-points) to 6 s (672 irreducible k-points) on 4 vCPUs (Intel Xeon), summing to 18 s.", "Together these used 2.5 vCPU-hours."]}}